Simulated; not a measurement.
{"formula": "Ga2SbS4", "space_group": "I4/m", "property": "band gap", "method": {"name": "HSE06, without phonons or spin–orbit coupling, but for the values that name the coupling", "program": "dft", "known_error": "We have no test on such magnets, and in our tests on 44 magnetic insulators of 3d metals HSE06 missed the measured gap by 0.7 eV on average."}, "notes": ["Whether the gap is direct is judged in the zone of the magnetic cell, which is 4 times as large as the crystal's primitive cell and folds its bands.", "That is with the moments along c, and is only an estimate, since a magnet's band edges may be other states in the two methods.", "The remaining notes are on the crystal's structure and ground state.", "Another structure of this formula, one built by analogy with a form of BiGa₂S₄, in space group P4/nnc, lies 103 meV per atom below the crystal.", "r²SCAN+rVV10 can choose the wrong magnetic order, or give one to a crystal that really has none."], "structure": {"cell": {"a": 7.343, "c": 6.064}, "sites": [["Ga", "4d", 0, 0.5, 0.25], ["Sb", "2a", 0, 0, 0], ["S", "8h", 0.1689, 0.3378, 0]], "relaxed_in": "r²SCAN+rVV10", "starting_structure": "a calculated one from the Alexandria database"}, "values": {"band_gap_eV": 1.78, "gap_type": "direct", "least_direct_gap_eV": 1.78, "band_gap_with_spin_orbit_eV": 1.74, "sizes_of_the_largest_moments_within_atomic_spheres_μB": {"Sb": 0.37}}, "ground_state": {"method": "r²SCAN+rVV10", "program": "dft", "energy_above_hull_meV_per_atom": 103, "band_gap_eV": 1.26, "band_gap_with_spin_orbit_eV": 1.22, "magnetic_order": "antiferromagnetic"}, "notes_on_the_results": {"notes": ["The gap with spin–orbit coupling is HSE06's, less the 0.04 eV that the coupling takes from the gap in r²SCAN+rVV10 on this structure."]}, "run_times": {"this_property": ["HSE06 single point with band energies (28 atoms, 18 k-points, bands at 6 k-points, spin-polarised): 1.7 min on 32 vCPUs (Intel Xeon)."]}}